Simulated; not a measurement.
{"material": "amorphous SiO₂/largely crystalline HfO₂ with an oxide layer of 50% Li and 50% Lu", "family": "dipole layers between amorphous silica and largely crystalline hafnia", "design": {"dopant": "Li", "codopant": "Lu", "share": 50}, "added_cations_1e14_per_cm2": {"Li": 3.63, "Lu": 3.63}, "method": "Learned potentials made this structure. NEP89 quenched the two films, and PET-MAD relaxed them, and then, with every mass set to 25 u, melted the middle of the stack at 5000 K, held it at 3200 K for 4.5 ps, cooled it to 1400 K in 9 ps and then to 100 K, and relaxed it. r²SCAN at 500 eV (PAW, Γ point, dipole correction) then relaxed it for up to 12 steps, towards 0.12 eV/Å. Atoms tagged 0 stayed where the potentials put them, and those tagged 2 moved as one body. The undoped stacks' and crystalline oxides' values were calculated beforehand in the DFT code, with the same PAW files. A threshold shift is the vacuum step of a blank, which is the same stack with a layer of HfO₂, less this stack's.", "check_against_measurements": "This method missed its check: for six elements, differences between mean shifts were 0.32 V off, where 0.25 was allowed and predicting no change gives 0.44. That supports a large change's direction, and not its size. The other quantities are unchecked. No measured shift was compared for Li. No measured shift was compared for Lu.", "limits": "There is no silicon channel, gate metal or fixed charge, and the layer was put at the interface by hand. The potentials have no explicit long-range electrostatics. PET-MAD's energies favour large dipoles more than r²SCAN's do, so it probably exaggerates differences between layers. The slab's free faces can set its gap. The melt's height is fixed by an assumed volume for each oxide, which the added thickness mostly repeats.", "note": "This is one small glass. Its step scatters from glass to glass by 0.6 to 1.2 V, depending on the layer, so only the mean of many is a prediction. A state's shares are as the DFT code divides it among the atoms, and another division would give other shares.", "zero_of_the_shifts": "The blank only adds HfO₂ to HfO₂, which should shift nothing, yet its vacuum step lies 0.26 ± 0.05 V from that of the stack with no layer, for an unknown cause. So the zero of these shifts is unsure by about that much, and those from the blank were mostly more negative than the measured ones.", "threshold_shift_of_all_cells_V": {"mean": -0.632, "standard_error": 0.084, "cells": 128, "mean_from_the_stack_with_no_layer": -0.367}, "r2SCAN": {"vacuum_step_hafnia_less_silica_eV": -1.124, "slab_gap_eV": 4.104, "highest_filled_state_shares": {"O": 0.88, "Si": 0.01, "Hf": 0.0, "Lu": 0.11, "Li": 0.0}, "lowest_empty_state_shares": {"O": 0.4, "Si": 0.0, "Hf": 0.59, "Lu": 0.0, "Li": 0.0}, "threshold_shift_V": -0.875, "largest_force_left_eV_per_angstrom": 0.105, "dopants": {"Li": {"effective_coordination_number": 2.94, "oxygen_bond_angstrom": 1.97, "share_of_its_oxygens_on_Si": 0.67, "share_of_its_oxygens_on_Hf": 0.67}, "Lu": {"effective_coordination_number": 4.48, "oxygen_bond_angstrom": 2.181, "share_of_its_oxygens_on_Si": 0.67, "share_of_its_oxygens_on_Hf": 0.39}}, "Si_O_Si_bridges": 41, "oxygens_on_one_Si": 14, "O_O_bonds": 0}, "HSE06_on_that_structure": {"vacuum_step_hafnia_less_silica_eV": -1.241, "slab_gap_eV": 5.142}, "structure_from_the_learned_potentials": {"cell_angstrom": [10.5, 10.5, 28.0], "elements": "O O O O Si O O Si O O O Si O O Si O O Si O O O O O O O O O O Si O Si O Si O O Si O Si O O O O Si O Si O O Si O O Si Si Si O O Si O O O O O Si Si O Si Si O Si Si Si O O O O O O O O O O O Hf Hf O Hf Hf O O O O O O O O O O O O O Hf O Hf O Hf O O O Hf O O O O Hf O O O O O Hf O Hf O Hf Hf Hf Hf Hf Hf Hf Hf O O O Hf Hf O O Hf O O O Hf O Hf O Lu O Li O Li O O Lu O Lu Lu Li Li O O", "tags": "1011110101001111001100110100100110001000100101010101011100000001010010011121111122212121112221212222221212111222111122121121111121221222222211121111111111111111", "positions_angstrom": [[1.32, 1.724, 10.057], [8.316, 8.392, 5.434], [3.722, 5.521, 13.139], [1.721, 0.571, 12.539], [0.707, 1.27, 11.511], [8.324, 4.189, 12.256], [6.318, 6.711, 5.256], [4.18, 3.592, 10.459], [1.421, 1.264, 5.51], [6.114, 0.312, 10.538], [6.534, 1.057, 5.934], [5.37, 5.598, 5.947], [3.806, 9.962, 10.111], [4.291, 5.027, 9.55], [9.1, 9.47, 11.161], [10.386, 2.533, 12.071], [9.181, 1.003, 5.576], [1.27, 0.757, 8.806], [7.94, 9.895, 12.26], [7.98, 1.848, 11.207], [0.269, 9.429, 5.71], [5.67, 9.144, 5.742], [0.471, 5.884, 12.04], [3.22, 7.44, 9.108], [2.613, 5.385, 7.55], [10.084, 8.242, 11.5], [7.86, 4.992, 8.112], [8.038, 2.604, 7.292], [4.944, 4.47, 13.214], [3.978, 0.631, 5.71], [2.709, 4.539, 6.166], [9.135, 6.168, 10.101], [2.682, 8.803, 9.961], [3.137, 3.019, 6.464], [5.168, 0.045, 8.008], [8.206, 8.943, 8.334], [1.435, 9.642, 9.304], [0.126, 0.5, 6.093], [1.202, 4.577, 5.574], [2.591, 0.856, 7.88], [2.736, 3.739, 11.098], [9.595, 8.329, 7.756], [6.825, 8.054, 6.017], [2.223, 5.316, 15.796], [2.78, 1.459, 6.379], [4.498, 2.169, 9.69], [8.992, 4.563, 5.772], [9.647, 6.648, 11.607], [10.44, 6.802, 5.782], [5.296, 3.908, 11.651], [10.389, 5.257, 6.255], [4.377, 9.101, 15.14], [3.793, 6.082, 8.391], [10.082, 0.201, 10.986], [9.374, 3.615, 9.861], [6.975, 0.754, 11.837], [3.939, 5.173, 5.278], [8.042, 10.459, 7.769], [7.034, 8.044, 7.646], [0.086, 0.824, 7.705], [4.993, 6.322, 7.348], [9.786, 8.22, 6.14], [7.77, 4.099, 6.762], [8.2, 8.997, 9.914], [9.235, 4.966, 8.981], [4.867, 0.548, 9.544], [6.305, 4.276, 6.104], [5.329, 0.082, 6.385], [9.02, 3.069, 11.365], [7.97, 1.132, 6.657], [10.423, 5.112, 7.889], [6.282, 5.294, 13.634], [8.04, 6.741, 15.42], [7.42, 5.029, 18.022], [5.616, 7.093, 22.69], [9.681, 7.222, 19.059], [7.152, 2.032, 17.49], [4.572, 1.922, 16.833], [4.336, 0.113, 19.075], [3.002, 8.164, 14.784], [8.379, 1.842, 20.928], [1.659, 8.839, 22.316], [4.245, 0.09, 21.217], [1.487, 0.131, 17.764], [9.492, 3.592, 21.217], [5.542, 5.51, 18.548], [5.657, 5.336, 20.734], [1.792, 2.815, 17.591], [4.664, 3.274, 14.272], [6.784, 7.414, 18.131], [8.058, 7.088, 22.743], [2.806, 0.09, 22.741], [3.13, 5.34, 20.929], [4.845, 3.62, 19.015], [0.365, 7.092, 22.688], [9.739, 1.829, 16.909], [5.616, 3.589, 22.692], [0.408, 8.838, 20.732], [2.806, 3.589, 22.744], [1.658, 5.339, 22.316], [8.057, 0.089, 22.741], [6.911, 8.838, 22.318], [10.207, 4.32, 14.356], [1.659, 1.837, 22.317], [1.959, 2.313, 15.099], [0.407, 5.34, 20.73], [9.703, 0.112, 19.056], [0.338, 8.828, 18.536], [4.357, 7.099, 19.096], [3.129, 1.841, 20.928], [8.381, 8.839, 20.928], [8.378, 5.341, 20.926], [8.578, 6.744, 17.432], [6.801, 10.294, 18.413], [9.292, 8.813, 17.101], [7.584, 0.056, 15.479], [8.057, 3.591, 22.744], [5.657, 1.832, 20.735], [3.033, 6.977, 16.512], [0.406, 1.831, 20.732], [8.379, 5.039, 14.135], [7.653, 3.551, 15.369], [6.909, 1.838, 22.319], [5.415, 8.84, 18.595], [2.727, 1.218, 16.53], [0.893, 3.926, 15.817], [0.415, 1.818, 18.638], [8.53, 3.526, 17.304], [4.244, 3.591, 21.221], [5.528, 1.706, 18.614], [2.806, 7.089, 22.742], [5.657, 8.837, 20.734], [1.696, 7.683, 17.707], [9.495, 0.09, 21.215], [6.909, 5.339, 22.319], [3.129, 8.84, 20.927], [0.366, 3.592, 22.686], [4.244, 7.092, 21.218], [5.616, 0.091, 22.69], [0.365, 0.09, 22.688], [5.722, 8.535, 14.508], [8.386, 0.192, 17.249], [4.684, 5.755, 16.736], [9.495, 7.09, 21.215], [9.834, 5.033, 16.876], [6.212, 1.9, 15.103], [6.213, 1.193, 13.137], [6.923, 5.337, 11.742], [4.395, 8.727, 16.784], [5.999, 6.645, 15.013], [2.371, 8.109, 11.402], [3.815, 0.128, 14.994], [1.471, 9.033, 13.24], [8.456, 6.725, 12.719], [2.444, 5.792, 11.573], [8.152, 8.732, 14.317], [3.94, 4.176, 15.826], [3.025, 1.741, 13.589], [9.566, 3.286, 19.072], [10.194, 8.995, 14.147]]}, "structure_after_r2SCAN": {"cell_angstrom": [10.5, 10.5, 28.0], "elements": "O O O O Si O O Si O O O Si O O Si O O Si O O O O O O O O O O Si O Si O Si O O Si O Si O O O O Si O Si O O Si O O Si Si Si O O Si O O O O O Si Si O Si Si O Si Si Si O O O O O O O O O O O Hf Hf O Hf Hf O O O O O O O O O O O O O Hf O Hf O Hf O O O Hf O O O O Hf O O O O O Hf O Hf O Hf Hf Hf Hf Hf Hf Hf Hf O O O Hf Hf O O Hf O O O Hf O Hf O Lu O Li O Li O O Lu O Lu Lu Li Li O O", "tags": "1011110101001111001100110100100110001000100101010101011100000001010010011121111122212121112221212222221212111222111122121121111121221222222211121111111111111111", "positions_angstrom": [[1.265, 1.757, 10.028], [8.316, 8.392, 5.434], [3.675, 5.538, 13.098], [1.464, 0.475, 12.407], [0.52, 1.264, 11.399], [8.284, 4.344, 12.165], [6.318, 6.711, 5.256], [4.12, 3.59, 10.429], [1.421, 1.264, 5.51], [6.121, 0.323, 10.449], [6.534, 1.057, 5.934], [5.37, 5.598, 5.947], [3.791, 9.974, 10.112], [4.266, 5.028, 9.541], [8.993, 9.532, 11.1], [10.252, 2.52, 12.04], [9.181, 1.003, 5.576], [1.27, 0.757, 8.806], [7.872, 9.975, 12.225], [7.804, 1.972, 11.3], [0.269, 9.429, 5.71], [5.67, 9.144, 5.742], [0.461, 6.098, 12.149], [3.225, 7.463, 9.072], [2.613, 5.385, 7.55], [10.036, 8.367, 11.496], [7.86, 4.992, 8.112], [8.038, 2.604, 7.292], [4.886, 4.474, 13.126], [3.978, 0.631, 5.71], [2.709, 4.539, 6.166], [9.223, 6.188, 10.09], [2.677, 8.808, 9.949], [3.137, 3.019, 6.464], [5.168, 0.045, 8.008], [8.206, 8.943, 8.334], [1.426, 9.649, 9.305], [0.126, 0.5, 6.093], [1.202, 4.577, 5.574], [2.591, 0.856, 7.88], [2.676, 3.759, 11.065], [9.595, 8.329, 7.756], [6.825, 8.054, 6.017], [1.961, 5.237, 15.819], [2.78, 1.459, 6.379], [4.438, 2.17, 9.659], [8.992, 4.563, 5.772], [9.618, 6.749, 11.604], [10.44, 6.802, 5.782], [5.245, 3.886, 11.6], [10.389, 5.257, 6.255], [3.987, 8.968, 14.968], [3.793, 6.082, 8.391], [9.864, 0.305, 10.729], [9.314, 3.602, 9.838], [6.847, 0.788, 11.811], [3.939, 5.173, 5.278], [8.042, 10.459, 7.769], [7.034, 8.044, 7.646], [0.086, 0.824, 7.705], [4.993, 6.322, 7.348], [9.786, 8.22, 6.14], [7.77, 4.099, 6.762], [8.11, 8.916, 9.91], [9.235, 4.966, 8.981], [4.833, 0.56, 9.519], [6.305, 4.276, 6.104], [5.329, 0.082, 6.385], [8.911, 3.13, 11.355], [7.97, 1.132, 6.657], [10.423, 5.112, 7.889], [6.21, 5.332, 13.508], [7.76, 6.787, 15.286], [7.105, 4.978, 17.876], [5.244, 7.04, 22.49], [9.327, 7.17, 18.882], [6.808, 2.028, 17.304], [4.27, 1.637, 16.571], [3.969, 0.054, 18.901], [2.738, 7.871, 14.707], [8.007, 1.788, 20.728], [1.287, 8.785, 22.116], [3.873, 0.037, 21.017], [1.11, 0.045, 17.574], [9.121, 3.539, 21.017], [5.227, 5.442, 18.357], [5.285, 5.283, 20.534], [1.515, 2.69, 17.428], [4.564, 3.305, 14.192], [6.432, 7.362, 18.014], [7.686, 7.035, 22.542], [2.435, 0.036, 22.541], [2.758, 5.287, 20.729], [4.488, 3.55, 18.78], [-0.006, 7.038, 22.488], [9.426, 1.795, 16.744], [5.244, 3.536, 22.492], [0.037, 8.785, 20.531], [2.435, 3.536, 22.544], [1.286, 5.286, 22.116], [7.686, 0.036, 22.54], [6.539, 8.785, 22.118], [10.098, 4.355, 14.165], [1.287, 1.784, 22.116], [1.702, 2.287, 14.911], [0.035, 5.287, 20.53], [9.343, 0.081, 18.879], [-0.02, 8.786, 18.347], [3.943, 7.028, 18.821], [2.758, 1.788, 20.728], [8.009, 8.786, 20.727], [8.006, 5.287, 20.726], [8.215, 6.708, 17.287], [6.431, 10.271, 18.217], [8.913, 8.784, 16.936], [7.359, 0.07, 15.31], [7.686, 3.538, 22.544], [5.285, 1.778, 20.534], [2.783, 6.895, 16.534], [0.034, 1.777, 20.532], [8.261, 5.086, 14.096], [7.5, 3.506, 15.17], [6.538, 1.784, 22.118], [5.07, 8.801, 18.417], [2.369, 1.086, 16.302], [0.632, 3.864, 15.683], [0.106, 1.753, 18.455], [8.229, 3.495, 17.149], [3.872, 3.538, 21.02], [5.16, 1.637, 18.394], [2.435, 7.036, 22.542], [5.286, 8.784, 20.534], [1.337, 7.638, 17.589], [9.123, 0.037, 21.015], [6.538, 5.286, 22.118], [2.758, 8.786, 20.727], [-0.005, 3.538, 22.486], [3.873, 7.038, 21.018], [5.245, 0.037, 22.49], [-0.006, 0.037, 22.488], [5.384, 8.566, 14.347], [8.061, 0.176, 17.11], [4.474, 5.686, 16.529], [9.123, 7.037, 21.015], [9.455, 5.015, 16.621], [6.024, 1.902, 14.985], [5.947, 1.123, 13.048], [6.887, 5.499, 11.69], [4.055, 8.735, 16.629], [5.723, 6.694, 14.771], [2.361, 8.104, 11.371], [3.143, -0.134, 14.708], [1.307, 8.971, 13.222], [8.374, 6.832, 12.653], [2.396, 5.83, 11.55], [8.02, 8.754, 14.244], [3.632, 4.238, 15.553], [2.698, 1.601, 13.391], [9.274, 3.254, 18.883], [10.04, 9.033, 14.169]]}, "run_times": ["melt and quench of 2 cells with the learned potential PET-MAD, 64 runs (160 atoms): 1,886 to 5,383 s each on 4 vCPUs (AMD EPYC, Intel Xeon).", "r²SCAN relaxation, 128 runs (160 atoms): 102 to 1,441 s each on 16 vCPUs (AMD EPYC, Intel Xeon).", "HSE06 single point, 4 runs (160 atoms): 375 to 519 s each on 16 vCPUs (AMD EPYC)."]}